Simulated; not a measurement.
{"formula": "BaSiF6", "space_group": "R-3m", "property": "point defect", "of": {"defect": "interstitial F"}, "method": {"name": "HSE06 supercell at one k-point, with the atoms held where r²SCAN left them after a search in PBEsol, and corrected for its size", "program": "VASP 6.6.1, with our DFT code for the band gap and the permittivities, and pydefect 0.10.1 for the correction", "known_error": "This sort of defect wasn't checked systematically, but donors' levels deeper than 0.1 eV were 0.3 eV from measured ones on average, and anion vacancies' 0.5 eV."}, "notes": ["Charges from +1 to −1 were calculated, in a supercell of 64 atoms whose images lie 9.5 Å apart. There, at one mean-value k-point, away from Γ, VASP relaxed nine defect structures with PBEsol, and then, with r²SCAN, the best at each charge that the defect held. A relaxation stops, often at its first step in the second functional, once it is predicted to gain under 4 meV more in the first or 8 meV in the second, and that gain is counted. One that runs out of steps may have up to 50 meV left. The size correction (after Kumagai and Oba) uses a static permittivity of 7.1 to 7.4 by axis.", "Each charge's spin was chosen at a k-point that splits degenerate levels, and in PBEsol unless another came close there, so a higher one may be the true one. Only its likeliest places were calculated, so a lower one may have been missed. Only the nearest neighbours are listed, so longer bonds may be left out.", "The remaining notes are on the crystal's structure and ground state.", "The gap of a halide in r²SCAN is typically 25 to 35% too narrow, by our tests."], "caution": "Some of these results are doubtful; see the notes after them.", "values": {"host_band_gap_eV": 10.16, "stable_charges": [1, 0, -1], "transition_levels": [{"charges": "+1/0", "above_valence_band_eV": 0.84, "below_conduction_band_eV": 9.32}, {"charges": "0/-1", "above_valence_band_eV": 3.43, "below_conduction_band_eV": 6.73}]}, "structure": {"cell": {"a": 7.199, "c": 6.981}, "sites": [["Ba", "3a", 0, 0, 0], ["Si", "3b", 0, 0, 0.5], ["F", "18h", 0.1099, 0.8901, 0.643]], "relaxed_in": "r²SCAN", "starting_structure": "a measured one from the Crystallography Open Database"}, "ground_state": {"method": "r²SCAN", "program": "our DFT code", "energy_above_hull_meV_per_atom": 0, "magnetic_order": "none"}, "notes_on_the_results": {"notes": ["VASP then ran HSE06 on three of the defect's structures and on the perfect cell, with the atoms held. Those are the states that were stable in r²SCAN or might become so, and the hybrid hasn't tested any other charge. The valence-band top is the perfect cell's highest level, moved by r²SCAN's step from its k-point to the true top, and the gap of 10.2 eV is HSE06's by our DFT code.", "As the Fermi level rises through the gap, the defect's charge goes from +1 to 0, then −1. (+1/0) lies 0.84 eV above the valence-band top and 9.32 eV below the conduction-band bottom. (0/−1) lies 3.43 eV above the valence-band top and 6.73 eV below the conduction-band bottom.", "Counting from the valence-band top, the study from r²SCAN's energies, in the same gap, has (+1/0) at 1.13 eV; (0/−1) at 3.54 eV.", "At a charge of −1, it has 5 F at 2.28 to 2.62 Å and 2 Ba at 2.43 Å, and one F atom has moved 1.1 Å away from it. At a charge of 0, with one unpaired electron and 70% of the atoms' spin on one F, it has 2 F at 1.98 Å. At a charge of +1, it has 2 F at 1.70 Å.", "At a charge of +1, HSE06 leaves a force of 1.0 eV/Å, net of any in the perfect cell, on an atom, so that state might gain up to some tenths of an eV by relaxing.", "In the study in r²SCAN, the last hole at a charge of +1 is bound hardly more deeply, if at all, than one that traps itself in the perfect crystal, which gains 1.35 eV with its self-interaction avoided. So it may belong or pass to the host, and that charge may not be stable. HSE06 often makes so wide a gap too narrow, by a few tenths of an eV or, in the widest, by over 2 eV, so levels may lie further from one edge or both than is given, and one just inside the true gap may be missed."]}, "run_times": {"this_property": ["Our DFT code, r²SCAN single point (8 atoms, 100 k-points): 5 s on 4 vCPUs (AMD EPYC).", "Our DFT code, HSE06 single point (8 atoms, 54 k-points): 10 s on 16 vCPUs (AMD EPYC).", "Our DFT code, r²SCAN single point with band energies (8 atoms, 160 k-points, bands at 4 k-points): 6 s on 4 vCPUs (AMD EPYC).", "Our DFT code, r²SCAN DFPT Γ-point phonons, permittivity and Born charges with their ground state (8 atoms, 100 k-points, further k-points of its own for the field's response): 11 s on 16 vCPUs (AMD EPYC).", "pydefect, finite-size charge corrections, 11 runs: 2 to 3 s each on 4 vCPUs (AMD EPYC), summing to 24 s.", "Its runs, timed or not, include those on the perfect crystal, and the semilocal search for the defect's structures."]}}